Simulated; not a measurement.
{"formula": "Co5Ir", "space_group": "P-62m", "property": "Bader charges", "method": {"name": "r²SCAN, with Bader's analysis of the density", "program": "our DFT code", "known_error": "In our tests on over 100 crystals, our DFT code's and VASP's mean charges of an element differed by 0.01 e in the median, and by about 0.3 e at most, in perchlorates, where our DFT code's match a calculation with all the electrons."}, "notes": ["A Bader charge is not an oxidation state: in a salt it's usually smaller, and in an alloy it also counts how the atoms share the space.", "Our own script averages the atoms' charges, and gives any maximum of the density on a bond between two like atoms of a non-metal or metalloid to those atoms.", "Electrons between the atoms, as in an electride, count as an atom's unless the density has a maximum there.", "The values leave out spin–orbit coupling.", "The remaining notes are on the crystal's structure and ground state.", "r²SCAN puts the magnetic metals Cr, Fe and Co too low in energy beside many of their compounds, so one that has been made can seem unstable, most of all where that element is among its competing phases.", "The magnetic orders were compared without spin–orbit coupling, which is strong on Ir, and can change which is lowest.", "r²SCAN can give a metal moments that are too large, or that the real one lacks, and can choose the wrong order."], "structure": {"cell": {"a": 4.399, "c": 4.083}, "sites": [["Co", "2c", "1/3", "2/3", 0], ["Co", "3g", 0.3425, 0, 0.5], ["Ir", "1a", 0, 0, 0]], "relaxed_in": "r²SCAN", "starting_structure": "a calculated one from the Alexandria database"}, "values": {"mean_charges_e": {"Co": 0.16, "Ir": -0.81}, "mean_basin_volumes_Å3": {"Co": 10.4, "Ir": 16.5}}, "ground_state": {"method": "r²SCAN", "program": "our DFT code", "energy_above_hull_meV_per_atom": 17, "magnetic_order": "ferromagnetic"}, "run_times": {"this_property": ["Our DFT code, r²SCAN single point with Bader charges (6 atoms, 1,452 k-points, spin-polarised): 76 s on 4 vCPUs (AMD EPYC)."]}}